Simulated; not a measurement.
{"formula": "CsCuO2", "space_group": "Cmcm", "property": "band gap under pressure", "method": {"name": "r²SCAN, from cells of slightly less and more volume with the shape and atoms relaxed, at 0 K", "program": "dft", "known_error": "In our tests of r²SCAN on nine mostly stiff crystals without moments, the gap's dE/d ln V was on average 1.0 eV from the measured one and its dE/dP 7 meV per GPa, though a soft crystal's error per GPa can be many times that."}, "notes": ["The remaining notes are on the crystal's structure and ground state.", "In our tests on oxides and fluorides of Cu or Ag that is beyond divalent, the gap in r²SCAN was typically 45 to 65% narrower than HSE06's, which may itself be too wide."], "caution": "Some of these results are doubtful; see the notes after them.", "values": {"gap_slope_with_pressure_meV_per_GPa": 5.9, "gap_slope_with_log_volume_eV": -0.18, "least_direct_gap_slope_with_log_volume_eV": 0.25, "hydrostatic_bulk_modulus_GPa": 29.6}, "structure": {"cell": {"a": 5.32, "b": 12.168, "c": 5.418}, "sites": [["Cs", "4c", 0, 0.1847, 0.25], ["Cu", "4c", 0, 0.4983, 0.25], ["O", "8f", 0, 0.4002, -0.0032]], "relaxed_in": "r²SCAN", "starting_structure": "a measured one from the Crystallography Open Database"}, "ground_state": {"method": "r²SCAN", "program": "dft", "energy_above_hull_meV_per_atom": 0, "band_gap_eV": 1.35, "magnetic_order": "none"}, "notes_on_the_results": {"notes": ["With 2% less and more volume (steps of 0.02 in ln V), and the shape and atoms relaxed, the pressure changes by +0.62 and −0.56 GPa, which is a bulk modulus of 29.6 GPa. Each 1% of volume changes a by 0.80%, b by 0.10% and c by 0.11%.", "The r²SCAN gap changes by +3 meV when squeezed and by −4 meV when stretched, so dE/d ln V is −0.18 eV and dE/dP is 5.9 meV per GPa.", "The least direct gap changes by −5 meV when squeezed and by +5 meV when stretched, so its dE/d ln V is 0.25 eV and its dE/dP is −8.5 meV per GPa.", "A slope of under 1 eV in the volume is within the method's error, so even its sign is unsure."]}, "run_times": {"this_property": ["r²SCAN relaxation in a fixed cell, 6 runs (8 atoms, 200 k-points): from 7 s to 11 s (both of those: 3 steps) on 16 vCPUs (AMD EPYC), summing to 55 s.", "r²SCAN single point with band energies, 3 runs (8 atoms, 75 k-points): from 10 s to 11 s (both of those: bands at 52 k-points) on 4 vCPUs (AMD EPYC), summing to 32 s.", "Together these used 17 vCPU-minutes."]}}